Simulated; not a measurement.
{"title": "The binding of Mn–C pairs in fcc-Co", "host": {"structure": "face-centred cubic", "space_group": "Fm-3m (225)", "sites_in_the_supercell": 108, "its_shortest_side_Å": 10.5}, "method": "Plane-wave PAW DFT in VASP 6.6.1, at 0 K and with no zero-point energy, in one periodic supercell of the ideal crystal. The learned potential PET-MAD proposed starts, and r²SCAN relaxed them. PBEsol and RPBE are single points on those structures, scaled to each one's own volume, and might themselves prefer others. All three share r²SCAN's corrections for a denser k-mesh and for elastic images. Relaxations were at a fixed lattice, at 420 eV on a 2×2×2 shifted mesh. The pairs' began shaken, and any symmetry that they nearly ended with was then made exact. The guests' values are from final single points at 500 eV, on a 4×4×4 shifted mesh, with Gaussian smearing of 0.2 eV extrapolated to none. The denser mesh is 6×6×6 shifted, with r²SCAN's density held, so VASP warns of its stress and forces, which aren't used. The potential relaxed 33 placings of the pair, and r²SCAN 3 of those: the nearest few, and the potential's lowest. So a lower form, or a bound one further apart, can have been missed. Sites are compared without the correction for images, with a replaced atom going to the bulk. The host is ferromagnetic, and a negative moment is opposed to it. Alone, Mn started with a moment each way. In a pair, each moment started the way that was lower alone.", "definitions": "A binding energy is the total energy of the two lone guests' cells, less that of the pair's cell and the perfect one, so it's positive where they attract. It's corrected for each cell's elastic energy with its periodic images, by point dipoles in an anisotropic continuum, from r²SCAN's stresses and stiffness in all three methods. Each guest is on the site that r²SCAN found lowest for it alone, of those listed as tried, and may shift in a pair. Only the lowest place of each sort is given, and another, such as a second kind of void, can lie within 0.03 eV. The host lacks only the atoms that the guests replace. No further vacancy, antisite or third guest takes part, and nothing precipitates, though any of those may lie far lower. Spins are collinear, with no spin–orbit coupling. A relaxation volume is that by which the free crystal would swell, and a moment is that in the atom's own sphere. A guest's neighbours are the host's atoms up to 0.35 Å beyond its nearest. A lone guest's offset of under 0.1 Å from its site may only be left from a shaken start.", "lab_check": "Pairs of a substitutional and an interstitial guest missed our mark against measurements. For O with Ti, V and Ta in Nb, r²SCAN binds too weakly by 0.19, 0.14 and 0.24 eV (27, 25 and 80%), so its mean error is 37% of their mean binding, where the mark was 30%. The signs and the order are right. Those measurements (Lauf and Altstetter, Acta Metall. 27, 1979) rest on a model of trapping in alloys of a few per cent. No other host, and no interstitial but O, was checked.", "known_errors": "The cell's size is probably the largest error. Going from 108 to 256 atoms moved r²SCAN's binding energy of the closest pair by 0.004 eV (2%) for Al–Al in Cu and 0.005 (10%) for Cu–Cu in Al, but by 0.08 (48%) for Ti–O in Al, whose greatest fell by 0.06 (60%). So one of under about 0.1 eV may be the cell's, even where the methods agree. Relaxing at the coarser settings can leave 0.02 eV, which is 20% of a weak binding of 0.1 eV. In five cases, denser meshes moved r²SCAN's by up to 0.024 eV (at most 14% of a case's largest), and the other two methods', with the shared correction, by up to 0.04 (at most 42%). In two, a higher cutoff with harder datasets moved them by up to 0.008 eV (5%). Those tests moved a lone guest's relaxation volume by up to 1.3 Å³ (20%). A harder search with the same potential, from another seed, found no lower pair in 6 of 6 cases. All these tests were in Al or Cu, but for one of the self-consistent mesh in Mo. Halving the smearing moves a binding energy by 0.005 eV on average (5% of a weak one), and by up to 0.025. No second code has repeated these values.", "host's_volume_per_atom_Å³": {"r²SCAN": 10.84, "PBEsol": 10.37, "RPBE": 11.2}, "lone_guests_in_r²SCAN": {"Mn": {"site": "in place of Co", "neighbours_Å": "12 Co at 2.53", "off_its_site_Å": 0.0, "Bader_charge": 0.49, "moment_μB": 3.44, "relaxation_volume_Å³": 2.7, "principal_elastic_dipoles_eV": [3.6, 3.6, 3.6]}, "C": {"site": "between the sites", "other_sites_tried_eV_above_it": {"off-centre in a vacancy of Co": 1.35}, "neighbours_Å": "6 Co at 1.86", "Bader_charge": -0.96, "moment_μB": -0.15, "relaxation_volume_Å³": 4.8, "principal_elastic_dipoles_eV": [6.2, 6.2, 6.2]}}, "pairs": [{"distance_Å": 1.95, "binding_energy_eV": {"r²SCAN": 0.237, "PBEsol": 0.135, "RPBE": 0.113}, "of_which_the_corrections_eV": {"for_images": 0.008, "to_the_densest_mesh": 0.003}, "r²SCAN": {"shared_neighbours": 4, "change_in_relaxation_volume_Å³": 0.4, "host's_largest_move_Å": 0.15, "Mn": {"neighbours_Å": "4 Co at 2.48, 4 Co at 2.55, 4 Co at 2.63", "off_its_site_Å": 0.1, "Bader_charge": 0.61, "moment_μB": 3.19}, "C": {"neighbours_Å": "1 Co at 1.82, 4 Co at 1.87", "Bader_charge": -1.03, "moment_μB": -0.19}}}, {"distance_Å": 3.06, "binding_energy_eV": {"r²SCAN": 0.119, "PBEsol": 0.048, "RPBE": 0.054}, "of_which_the_corrections_eV": {"for_images": 0.007, "to_the_densest_mesh": 0.002}, "r²SCAN": {"shared_neighbours": 3, "change_in_relaxation_volume_Å³": 0.2, "host's_largest_move_Å": 0.11, "Mn": {"neighbours_Å": "3 Co at 2.52, 3 Co at 2.53, 6 Co at 2.54", "off_its_site_Å": 0.02, "Bader_charge": 0.53, "moment_μB": 3.49}, "C": {"neighbours_Å": "3 Co at 1.86, 3 Co at 1.87", "Bader_charge": -0.96, "moment_μB": -0.14}}}, {"distance_Å": 3.96, "binding_energy_eV": {"r²SCAN": -0.01, "PBEsol": -0.017, "RPBE": -0.021}, "of_which_the_corrections_eV": {"for_images": 0.006, "to_the_densest_mesh": 0.002}, "r²SCAN": {"shared_neighbours": 1, "change_in_relaxation_volume_Å³": 0.2, "host's_largest_move_Å": 0.12, "Mn": {"neighbours_Å": "1 Co at 2.46, 3 Co at 2.52, 6 Co at 2.53, 2 Co at 2.54", "off_its_site_Å": 0.01, "Bader_charge": 0.49, "moment_μB": 3.43}, "C": {"neighbours_Å": "4 Co at 1.86, 2 Co at 1.87", "Bader_charge": -0.96, "moment_μB": -0.16}}}], "greatest_binding_energy_of_these_eV": {"r²SCAN": 0.237, "PBEsol": 0.135, "RPBE": 0.113}, "the_methods'_agreement": {"the_closest_form": "attracts in r²SCAN, PBEsol and RPBE", "each_method's_lowest_form": "attracts in r²SCAN, PBEsol and RPBE", "methods_that_prefer_another_form_than_r²SCAN's_by_over_0.02_eV": "none"}, "pairing_constant": {"about": "The number of pairs over the product of the lone guests' numbers, all three counted per host atom, in a dilute solution at equilibrium. It's summed over the listed forms that bind, each by its number of orientations, and has no vibrational or magnetic entropy, so it's good only to an order of magnitude at best. It's less sure where a lone guest rattles on its site, as F does in Cu, whose 24 orientations could as well count as one. The guests may not move fast enough to reach it.", "log10_at_100_°C": {"r²SCAN": 4.0, "PBEsol": 2.6, "RPBE": 2.4}, "log10_at_400_°C": {"r²SCAN": 2.6, "PBEsol": 1.9, "RPBE": 1.8}}, "atoms_near_r²SCAN's_lowest_pair_Å": "Mn 0.00 0.00 0.00; C 0.00 1.95 0.00; Co 0.00 3.77 0.00; Co -1.87 1.86 0.00; Co 0.00 1.86 1.87; Co 1.87 1.86 0.00; Co 0.00 1.86 -1.87; Co -1.80 -1.70 0.00; Co 0.00 -1.70 1.80; Co 1.80 -1.70 0.00; Co 0.00 -1.70 -1.80; Co -1.80 0.08 1.80; Co 1.80 0.08 1.80; Co -1.80 0.08 -1.80; Co 1.80 0.08 -1.80; Co -1.78 3.63 1.78; Co 1.78 3.63 1.78; Co -1.78 3.63 -1.78; Co 1.78 3.63 -1.78; Co 0.00 -3.40 0.00", "doubts": ["r²SCAN overstates cobalt's moment, which may shift these energies. In this host it often binds close pairs with C or N far more strongly than the other two methods, by enough to change the sign."], "run_times": ["a reference's energy against its size, by r²SCAN in VASP (1 atoms): 170 s on 32 vCPUs (AMD EPYC).", "a reference's energy against its size, by PBEsol in VASP (1 atoms): 71 s on 32 vCPUs (AMD EPYC).", "a reference's energy against its size, by RPBE in VASP (1 atoms): 87 s on 32 vCPUs (AMD EPYC).", "a relaxation by r²SCAN at the quick settings, in VASP, 10 runs (108 to 109 atoms): 1,500 to 13,308 s each on 32 vCPUs (AMD EPYC, Intel Xeon).", "the strained host, for its stiffness, by r²SCAN in VASP, 6 runs (1 atoms): 1,172 to 3,256 s each on 32 vCPUs (AMD EPYC).", "tests of the perfect cell for a distortion and a moment, by r²SCAN in VASP (108 atoms): 7,159 s on 32 vCPUs (AMD EPYC).", "a single point by r²SCAN at the final settings, and on a denser mesh with its density held, in VASP, 8 runs (108 to 109 atoms): 2,373 to 28,863 s each on 32 vCPUs (AMD EPYC, Intel Xeon).", "a search with the learned potential PET-MAD, 6 runs: 45 to 109 s each on 8 vCPUs (AMD EPYC, Intel Xeon).", "a single point by PBEsol at the final settings, in VASP, 6 runs (108 to 109 atoms): 699 to 4,145 s each on 32 vCPUs (AMD EPYC, Intel Xeon).", "a single point by RPBE at the final settings, in VASP, 6 runs (108 to 109 atoms): 749 to 7,650 s each on 32 vCPUs (AMD EPYC, Intel Xeon)."]}